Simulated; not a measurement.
{"step": "Rh(acac)3* + O* → Rh(CH3C(O)CHC(CH2)O)(acac)2* + OH*", "abbreviations": {"acac": "acetylacetonate, C5H7O2"}, "face": "Rh(111)", "about": "Part of a network of reactions for the thermal atomic layer deposition of Rh on itself. The slab was cut from the crystal at rev-vdW-DF2's lattice (a = 3.811 Å), and is 6.6 Å thick, with its lowest 50% of atoms held. In rev-vdW-DF2's tests of this slab with Cl, CO and an adatom, a finer k-mesh than the energies' moved an energy of adsorption by up to 0.01 eV (0.6%), a wider cell (where the site was the same) by 0.04 eV (2.1%), and more held layers by 0.06 eV (3.0%), where the percentages are of those energies' mean size. The clean slab has no moment in rev-vdW-DF2, but r²SCAN+rVV10 has a magnetic state that is 3 meV an atom lower, which isn't used.", "method": "Plane-wave PAW DFT in our DFT code. rev-vdW-DF2 made the structures and vibrations, from starts that learned potentials proposed, and r²SCAN+rVV10, optB88-vdW and RPBE are single points on those structures. optB88-vdW is close kin to rev-vdW-DF2, so their agreement shows little, and RPBE has no dispersion, so it binds large fragments too weakly. A star marks what is adsorbed. Each fragment is alone in its cell on a clean face, where a film that grows is crowded and rough. Energies are electronic, with no zero-point energy unless they say so. The slab is Rh100, with its lowest 50 atoms held, in a cell of 1.57 nm² by 27.5 Å, with a dipole correction. Its k-mesh is 2×2 shifted for structures and 3×3 for energies, which are extrapolated from a Gaussian smearing of 0.2 eV. Each energy had a search for lower electronic states. rev-vdW-DF2's also tested for a magnet, and the other methods have spin only where it found one. Wavenumbers are with the slab held still, so by the reduced mass the stretch of a bond to one of its atoms is too low, by up to about half where that atom is much the lighter. Reactants and products are each at their lowest found, and apart, from runs that aren't among those timed here. For a metal complex that any cycle doses, a whole silane, H2, O2, O3 and N2O, that is only among the forms in which it lands from the gas. Atoms count as bonded within 1.22 times the sum of their covalent radii plus 0.1 Å, and hollows of different stacking aren't told apart.", "search": "The learned potential PET-MAD began 18 scans and 40 guesses with the bonds half made, and refined the lowest, which it also tried at 24 other places. Another learned potential climbed from 32 copies of the lowest tops. DFT tried 4 of the lowest paths, and a lower one may exist. Moves between sites and conformers are taken to be faster than the step. One calculator jumped between all these structures, which is the likely cause of any warning on its trajectory's energy.", "known_errors": ["Against 15 barriers of small molecules on Ru, Rh, Ir and NiAl, derived from measurements (three are those of functionals that match molecular beams, one of them RPBE), the mean absolute error was 0.41 eV (46% of the mean size) in rev-vdW-DF2, 0.50 (55%) in r²SCAN+rVV10, 0.35 (39%) in optB88-vdW and 0.16 (18%) in RPBE. On average rev-vdW-DF2 put the 7 from the gas 0.56 eV (77%) too low, the 5 splittings on the surface 0.29 eV (31%) too low and the 3 recombinations 0.28 eV (22%) too high. In rev-vdW-DF2, 29 differences between them of over 0.2 eV (0.87 on average) were 58% off, and 86% had the right sign. So rev-vdW-DF2 missed our pass mark (0.2 eV and 25%, with differences under 50% off and 85% right in sign). RPBE met it. Trends between faces are barely tested. No measured case had a halogen, a precursor or a large ligand, or was on Mo or a silicide.", "In all 26 whole reactions that were checked against tabulated enthalpies (of metal halides, carbonyls and RuO₄), all four methods put the way from the gaseous precursor to the film too far uphill, by a mean 1.6 to 1.9 eV a molecule (47% to 57% of the mean size). Their spread doesn't show this error, and how it's shared among the steps is unknown.", "A random 162 steps were searched again on PET-MAD alone, about three times as hard and from another seed. In rev-vdW-DF2 its top was over 0.1 eV lower (about 14% of a typical barrier) in 24, and that much higher in 11. Only 10 of the lower ones were converged saddles that lead to the products, and those were at most 0.5 eV lower.", "As a test of the program alone, VASP made r²SCAN+rVV10 single points on the same structures for 1099 steps of smaller fragments without spin. Its barriers differed from our DFT code's by a mean 0.004 eV (0.6% of their mean size), and by at most 0.03."], "outcome": "The top is a saddle that was converged on DFT's forces, with a negative curvature along its mode. DFT relaxations from its two sides gave the structures before and after it. Those could stop at 0.05 eV/Å, so either may be a shelf and no true minimum.", "top_above_the_reactants_eV": {"rev-vdW-DF2": 1.03, "r²SCAN+rVV10": 1.04, "optB88-vdW": 1.04, "RPBE": 0.99, "range": "0.05 eV, 5% of their mean size (0.01 eV without RPBE)"}, "reaction_energy_eV": {"rev-vdW-DF2": -0.91, "r²SCAN+rVV10": -1.26, "optB88-vdW": -0.79, "RPBE": 0.53, "range": "1.79 eV, 205% of their mean size (0.47 eV without RPBE)", "signs": "differ, but only by RPBE's"}, "rates": {"about": "By transition-state theory, at kT/h over the highest in free energy of the top and the two sides, with no tunnelling, diffusion or count of equivalent paths. Where two fragments meet, a constant is per site, and is to be multiplied by both coverages. The adsorbate's atoms vibrate harmonically on a rigid slab, with imaginary modes and those under 50 cm⁻¹ raised to that, which understates the entropy of what is loosely bound.", "°C": [200, 300, 400], "forward": {"rev-vdW-DF2_zero_point_change_to_the_top_eV": -0.13, "rev-vdW-DF2_prefactor_over_the_top_at_300_°C_per_s": "7.0e+12", "log10_rate_constant_per_s": {"rev-vdW-DF2": [3.2, 4.9, 6.2], "r²SCAN+rVV10": [3.1, 4.8, 6.0], "optB88-vdW": [3.2, 4.9, 6.1], "RPBE": [3.7, 5.3, 6.5], "range": [0.6, 0.5, 0.5], "range_without_RPBE": [0.1, 0.1, 0.2]}}, "backward": {"rev-vdW-DF2_zero_point_change_to_the_top_eV": -0.04, "rev-vdW-DF2_prefactor_over_the_top_at_300_°C_per_s": "7.4e+13", "log10_rate_constant_per_s": {"rev-vdW-DF2": [-6.3, -2.8, -0.3], "r²SCAN+rVV10": [-10.2, -6.0, -3.1], "optB88-vdW": [-5.1, -1.8, 0.5], "RPBE": [9.4, 10.2, 10.7], "range": [19.6, 16.2, 13.8], "range_without_RPBE": [5.1, 4.2, 3.6]}}}, "in_rev-vdW-DF2": {"apart": {"Rh(acac)3*": "C to 1 Rh (×5); O to 1 Rh (×3)", "O*": "O to 3 Rh", "Rh(CH3C(O)CHC(CH2)O)(acac)2*": "Rh to 1 Rh; C to 1 Rh (×8); O to 1 Rh (×5)", "OH*": "O to 3 Rh"}, "along_the_path": {"before": {"eV_against_the_top_on_the_structures_mesh": -0.51, "parting_C39–H41_Å": 1.09, "forming_H41–O44_Å": 2.23, "bonded": "C to 1 Rh (×4); O to 1 Rh (×3); O to 3 Rh"}, "top": {"eV_against_the_top_on_the_structures_mesh": 0.0, "parting_C39–H41_Å": 1.39, "forming_H41–O44_Å": 1.19, "bonded": "C to 1 Rh (×4); O to 1 Rh (×3); O to 3 Rh"}, "after": {"eV_against_the_top_on_the_structures_mesh": -0.11, "parting_C39–H41_Å": 1.81, "forming_H41–O44_Å": 1.01, "bonded": "C to 1 Rh (×4); O to 1 Rh (×3); O to 3 Rh"}}, "at_the_top": {"bonds_to_the_slab_Å": {"C8–Rh(s)": [2.18], "C10–Rh(s)": [2.15], "O15–Rh(s)": [2.04], "C34–Rh(s)": [2.18], "O35–Rh(s)": [2.08], "C36–Rh(s)": [2.17], "O43–Rh(s)": [2.28], "O44–Rh(s)": [2.07, 2.07, 2.1]}, "own_bonds_Å": {"C2–C6": 1.5, "Rh1–O7": 2.02, "C6–O7": 1.27, "C6–C8": 1.45, "C8–C10": 1.49, "C10–C11": 1.52, "Rh1–O15": 2.06, "C10–O15": 1.41, "C16–C20": 1.51, "Rh1–O21": 2.02, "C20–O21": 1.28, "C20–C22": 1.4, "C22–C24": 1.41, "C24–C25": 1.51, "Rh1–O29": 2.0, "C24–O29": 1.28, "C30–C34": 1.51, "Rh1–O35": 2.05, "C34–O35": 1.39, "C34–C36": 1.45, "C36–C38": 1.46, "C38–C39": 1.4, "C39–H41": 1.39, "Rh1–O43": 2.09, "C38–O43": 1.34, "H41–O44": 1.19}, "bader_charge_e": -1.24, "bader_charges_e": {"Rh1": 1.37, "C2": 0.01, "C6": 0.77, "O7": -1.04, "C8": -0.11, "C10": 0.42, "C11": 0.02, "O15": -0.95, "C16": 0.02, "C20": 0.74, "O21": -1.05, "C22": -0.05, "C24": 0.75, "C25": 0.02, "O29": -1.04, "C30": 0.02, "C34": 0.47, "O35": -0.97, "C36": -0.07, "C38": 0.62, "C39": -0.15, "O43": -1.04, "O44": -0.92}, "work_function_eV": {"clean": 5.42, "with_it": 3.8}, "d_band_centre_of_the_bonded_atoms_when_clean_eV": -1.77, "largest_move_of_a_slab_atom_Å": 0.27, "wavenumbers_cm-1": "1119i 24 41 47 61 71 76 82 89 100 106 113 122 153 169 175 180 193 194 209 223 231 240 247 248 255 262 268 270 286 292 307 316 327 351 368 383 395 423 429 439 448 451 475 511 538 542 576 593 599 616 625 631 639 651 677 681 687 767 795 806 818 862 889 899 917 927 939 941 963 983 986 991 1002 1002 1008 1011 1017 1018 1053 1088 1151 1167 1172 1188 1191 1216 1255 1264 1305 1327 1333 1338 1341 1345 1347 1370 1389 1399 1402 1407 1410 1412 1418 1420 1421 1426 1453 1458 1500 1509 1539 2799 2818 2904 2930 2937 2955 2956 2986 3000 3010 3013 3014 3017 3018 3021 3040 3055 3056 3111 3112", "structure_Å": "Rh1 0.00 0.00 3.24; C2 -2.89 -3.07 3.45; H3 -3.82 -3.27 2.89; H4 -3.08 -3.15 4.53; H5 -2.15 -3.84 3.18; C6 -2.33 -1.71 3.14; O7 -1.36 -1.35 3.87; C8 -2.97 -0.89 2.13; H9 -4.06 -1.12 2.14; C10 -2.73 0.58 2.06; C11 -3.47 1.45 3.06; H12 -3.26 2.52 2.88; H13 -4.55 1.28 2.99; H14 -3.13 1.20 4.08; O15 -1.36 0.91 1.99; C16 2.45 -0.95 6.62; H17 2.61 -0.45 7.58; H18 3.41 -1.02 6.08; H19 2.10 -1.97 6.79; C20 1.46 -0.22 5.75; O21 1.24 -0.78 4.62; C22 0.88 0.98 6.21; H23 1.20 1.33 7.19; C24 -0.08 1.76 5.55; C25 -0.59 3.02 6.18; H26 -1.68 2.98 6.27; H27 -0.15 3.19 7.17; H28 -0.35 3.88 5.53; O29 -0.61 1.51 4.41; C30 2.26 -3.20 2.78; H31 3.32 -3.49 2.78; H32 1.87 -3.16 3.81; H33 1.68 -3.98 2.25; C34 2.06 -1.83 2.16; O35 0.71 -1.52 2.07; C36 3.07 -0.81 2.37; H37 4.00 -1.17 2.81; C38 2.73 0.56 2.74; C39 3.60 1.37 3.48; H40 4.47 0.91 3.94; H41 4.14 2.10 2.42; H42 3.13 2.21 4.01; O43 1.55 1.08 2.36; O44 4.45 2.56 1.37; Rh(s) -2.35 -1.43 0.12; Rh(s) -3.60 0.97 0.13; Rh(s) -0.96 0.98 -0.01; Rh(s) 3.05 -1.37 0.27; Rh(s) 0.37 -1.40 0.02; Rh(s) 1.70 1.00 0.09; Rh(s) 3.07 3.34 0.04; Rh(s) 4.47 0.96 0.01; Rh(s) 5.84 3.32 0.04"}}, "notes": ["Rh(acac)3* is taken as it lands from the gas, with no full bond from its Rh to the slab. A form with one may be much lower, and may be the one in which it lands on another face.", "Whatever has over nine atoms other than H is in a wider cell than the rest. Each energy is taken against its own cell's clean slab."], "run_times": ["a search for a fragment's poses with the learned potential PET-MAD (143 atoms): 920 s on 16 vCPUs (AMD EPYC).", "a search for a step's saddles with the learned potential PET-MAD (144 atoms): 2,491 s on 16 vCPUs (AMD EPYC).", "rev-vdW-DF2 search for a saddle and its ends in our DFT code, with the learned potential PET-MAD choosing the steps, 2 runs (144 atoms): 1,044 to 2,113 s each on 16 vCPUs (AMD EPYC).", "rev-vdW-DF2 relaxation of a slab in our DFT code (100 atoms): 59 s on 16 vCPUs (AMD EPYC).", "rev-vdW-DF2 single point on a slab in our DFT code, with a search for lower electronic states, 2 runs (100 atoms): 39 to 933 s each on 16 vCPUs (AMD EPYC).", "r²SCAN+rVV10 single point on a slab in our DFT code, with a search for lower electronic states, 2 runs (100 to 144 atoms): 298 to 461 s each on 16 vCPUs (AMD EPYC).", "optB88-vdW single point on a slab in our DFT code, with a search for lower electronic states, 2 runs (100 to 144 atoms): 86 to 136 s each on 16 vCPUs (AMD EPYC).", "RPBE single point on a slab in our DFT code, with a search for lower electronic states, 2 runs (100 to 144 atoms): 68 to 99 s each on 16 vCPUs (AMD EPYC).", "searches for saddles and their ends with a learned potential, and not DFT (144 atoms): 30 s on one shared H100.", "a run of our DFT code that needed more memory (144 atoms): 947 s on 16 vCPUs (AMD EPYC).", "rev-vdW-DF2 single point on a slab in our DFT code, with a search for lower electronic states (144 atoms): 448 s on 32 vCPUs (AMD EPYC).", "rev-vdW-DF2 force constants of an adsorbate by finite differences in our DFT code, 8 runs (144 atoms): 1,087 to 1,813 s each on 16 vCPUs (AMD EPYC)."]}